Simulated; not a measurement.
{"formula": "Mg2Co5ZnB2", "space_group": "P4/mbm", "property": "relaxed structure and formation energy", "method": {"name": "r²SCAN", "program": "dft", "known_error": "On magnetic metals in our tests, it missed measured formation enthalpies by 0.08 eV per atom and volumes by 2% on average. Its competing phases and elements may have used any of our builds. Put on one zero, their energies agreed within 0.13 meV per atom in nine of ten, but about one magnetic run in fifty ended in another state."}, "notes": ["A learned potential took the relaxation's first steps, and DFT finished it. No distortion of lower symmetry was looked for, except any that an order of spins or orbitals brings, so the crystal may be unstable against one.", "The hull is built from a list of measured and predicted phases of these elements, in the same method. Most of those were relaxed by a learned potential and then loosely by DFT, which in a few left the potential's cell as it was.", "In our tests the cohesive energies of 22 transition metals missed by 0.4 eV per atom on average, and a compound carries its elements' errors in proportion.", "The states at the Fermi level are averaged over about 0.1 eV.", "A label such as Co1 counts that element's sites, in the structure's order.", "Our list of phases has no other structure of this formula, so none was compared.", "r²SCAN puts the magnetic metals Cr, Fe and Co too low in energy beside many of their compounds, so one that has been made can seem unstable, most of all where that element is among its competing phases. In our tests, the formation energies of CoSb, Co₂P, Zr₂Co, HfCo₂, FeGe, FeSi and Cr₃Si lay about 0.1 to 0.2 eV per atom above measured ones, but those of Pt's alloys with Cr or Fe (CrPt₃, FePt, FePt₃ and Fe₃Pt) lay about as far below.", "r²SCAN can give a metal moments that are too large, or that the real one lacks, and can choose the wrong order."], "caution": "Some of these results are doubtful; see the notes after them.", "values": {"formation_energy_eV_per_atom": -0.098, "energy_above_hull_meV_per_atom": 52, "cohesive_energy_eV_per_atom": 4.19, "band_gap_eV": 0.0, "states_at_fermi_level_per_eV_per_atom": 0.39, "unenhanced_sommerfeld_coefficient_mJ_per_K2_per_mol_of_atoms": 0.91, "density_g_per_cm3": 6.63, "volume_Å3_per_atom": 10.77, "magnetic_order": "ferrimagnetic", "kind_of_order_is_decided_in_this_method": false, "net_moment_μB_per_formula_unit": 1.12, "dimensions_of_bonding": 3, "is_polar": false, "nearest_neighbours_Å": {"Co–B": 2.01, "Co–Zn": 2.47, "Mg–B": 2.5}, "neighbours": {"Mg": "3 B (1 at 2.50 and 2 at 2.66 Å), 10 Co (2 at 2.60, 4 at 2.67 and 4 at 2.71 Å) and 2 Mg at 2.80 Å", "Co1": "4 B at 2.06 Å, 6 Co (4 at 2.51 and 2 at 2.80 Å) and 4 Mg at 2.60 Å", "Co2": "2 B at 2.01 Å (88° apart), 2 Zn at 2.47 Å, 4 Co (1 at 2.51, 1 at 2.60 and 2 at 2.80 Å) and 4 Mg (2 at 2.67 and 2 at 2.71 Å)", "Zn": "8 Co at 2.47 Å and 2 Zn at 2.80 Å", "B": "6 Co (4 at 2.01 and 2 at 2.06 Å) and 3 Mg (1 at 2.50 and 2 at 2.66 Å)"}, "shortest_distances_of_other_pairs_Å": {"Mg–Zn": 3.23}, "lowest_mixture_of_other_formulas": [{"formula": "Mg10Co19B16", "space_group": "I-43m", "share_of_atoms": 0.5, "formation_energy_eV_per_atom": -0.221, "structure_is_by_analogy": true}, {"formula": "Co", "share_of_atoms": 0.233}, {"formula": "Mg2CoZn3", "space_group": "R-3m", "share_of_atoms": 0.2, "formation_energy_eV_per_atom": -0.128, "structure_is_from": "Alexandria"}, {"formula": "MgCoB", "space_group": "P2_1/c", "share_of_atoms": 0.067, "formation_energy_eV_per_atom": -0.212, "structure_is_from": "our own calculations"}], "energy_above_that_mixture_meV_per_atom": 52}, "structure": {"cell": {"a": 8.774, "c": 2.799}, "sites": [["Mg", "4g", 0.1764, 0.6764, 0], ["Co", "2c", 0, 0.5, 0.5], ["Co", "8j", 0.0684, 0.2221, 0.5], ["Zn", "2a", 0, 0, 0], ["B", "4g", 0.3782, 0.8782, 0]], "relaxed_in": "r²SCAN", "before_relaxation": {"source": "a calculated one from the Alexandria database", "space_group": "P4/mbm", "cell": {"a": 8.846, "c": 2.783}, "sites": [["Mg", "4g", 0.1775, 0.6775, 0], ["Co", "2c", 0, 0.5, 0.5], ["Co", "8j", 0.068, 0.2231, 0.5], ["Zn", "2a", 0, 0, 0], ["B", "4g", 0.3765, 0.8765, 0]]}}, "notes_on_the_results": {"notes": ["The formation energy is relative to hcp Mg, ferromagnetic fcc Co (lower in r²SCAN than its usual form), hcp Zn and α-rhombohedral B.", "The magnetic order is undecided, since the lowest states are too close to rank with confidence.", "In its magnetic order, a distortion strains the crystal by up to 1.7% and shifts atoms by up to 0.10 Å, which is averaged out in the structure that is given."]}, "run_times": {"relaxation_and_ground_state": ["The learned potential PET-OMat, first guess at the structure, which DFT may not use (20 atoms): 11 s on 4 vCPUs (AMD EPYC).", "r²SCAN single point (20 atoms, 40 k-points, spin-polarised): 7.7 min on 4 vCPUs (AMD EPYC).", "r²SCAN single point, 7 runs (20 atoms, 224 k-points, spin-polarised, light settings): 5.2 to 14 min each on 16 vCPUs (AMD EPYC), summing to 76 min.", "r²SCAN relaxation, 8 runs (20 atoms, spin-polarised): from 29 s (162 k-points, 6 steps) to 2.9 min (162 k-points, 9 steps) on 16 vCPUs, summing to 13 min.", "r²SCAN single point (20 atoms, 224 k-points, light settings): 12 s on 4 vCPUs (AMD EPYC).", "r²SCAN single point, 79 runs (spin-polarised): from 11 s to 3.8 min (both of those: 20 atoms, 224 k-points, light settings) on 16 vCPUs (AMD EPYC), summing to 94 min.", "r²SCAN single point with band energies (20 atoms, 384 k-points, bands at 219 k-points, spin-polarised): 60 s on 16 vCPUs (AMD EPYC).", "Together these used 50 vCPU-hours."]}}